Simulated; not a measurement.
{"formula": "SrLaAuSe2S", "space_group": "Cmcm", "property": "lattice thermal conductivity", "of": {"temperature_K": 300}, "method": {"name": "the phonons' Boltzmann equation with three-phonon, four-phonon and isotope scattering, and wave-like tunnelling between branches, on forces from r²SCAN+rVV10", "program": "The DFT code, phono3py 4.13 and FourPhonon 1.3, with our own scripts for the force constants", "known_error": "In our tests near 300 K, some in PBEsol, crystals that were too anharmonic for this method or had imaginary modes came out at 0.3 to 4 times the measured value."}, "notes": ["The crystal is taken as perfectly ordered, and any mixing of its elements on one kind of site, as in a solid solution, would usually lower the conductivity, and greatly if their masses differ widely.", "Wavevectors q are in the reciprocal axes of the conventional cell. After ≡ comes the shortest equivalent one.", "The values leave out spin–orbit coupling.", "The remaining notes are on the crystal's structure and ground state.", "The gap in r²SCAN+rVV10 is typically 20 to 30% too narrow, by our tests."], "caution": "Some of these results are doubtful; see the notes after them.", "values": {"conductivity_W_per_m_K": null}, "structure": {"cell": {"a": 4.209, "b": 13.619, "c": 10.739}, "sites": [["Sr", "4c", 0, 0.2572, 0.25], ["La", "4a", 0, 0, 0], ["Au", "4c", 0, 0.5266, 0.25], ["Se", "8f", 0, 0.3492, 0.5653], ["S", "4c", 0, 0.9156, 0.25]], "relaxed_in": "r²SCAN+rVV10", "starting_structure": "a calculated one from the Open Quantum Materials Database"}, "ground_state": {"method": "r²SCAN+rVV10", "program": "dft", "energy_above_hull_meV_per_atom": 78, "magnetic_order": "none"}, "notes_on_the_results": {"notes": ["The conductivity isn't settled, since at 300 K the calculated widths of its phonons are on average 26.7% of their frequencies, counting none as over 100%, and we trust this perturbation theory only up to 8%. The fitted force constants give no imaginary phonon.", "The solution itself came to 0.37 W/(m K), as a mean over directions. That and the figures below may be far off, and count as no values. In our tests, crystals that were too anharmonic mostly came out at 0.4 to 0.9 times their measured conductivities, but CuI at 4 times. The force constants were fitted to the forces in 118 randomly displaced supercells, with Born charges found by perturbation theory with r²SCAN.", "By direction, the solution came to 0.49 W/(m K) along a, 0.25 along b and 0.36 along c.", "The heat capacity is 1.56 MJ/(m³ K). In displacements as large as classical thermal motion's, the cubic forces are 22% of the harmonic ones. The strongest bonds set that figure, which says little of a loosely held atom. Over all the modes, most of which carry little heat, the phonons' widths are on average 26.7% of their frequencies. Four-phonon collisions make 25% of the scattering of those that carry the heat.", "Half of the heat is carried by phonons below 88 cm⁻¹, and nine tenths below 151, in a spectrum that reaches 252. Half is carried by free paths of over 0.96 nm, in modes that hold 8.4% of the heat capacity. Half is carried by phonons that are faster than 1.1 km/s, and half by those that live longer than 0.87 ps. These medians follow whichever modes still carry the heat, so more scattering can raise them.", "By frequency, in steps of 20 cm⁻¹ from zero, the shares of the heat are 5, 16, 12, 10, 20, 14, 9, 7 and 4%, with 3% above 180. By branch, counted from the lowest at each wavevector, the first 6 carry 1, 2, 8, 5, 7 and 2%, and the other 30 together 75%.", "These are the 8 modes with the largest shares of the heat on this mesh of 750 wavevectors, each with its number of equivalent wavevectors, its frequency, speed and lifetime, and their joint share: branch 4 at q = (0, 1/5, 0), ×2, 17 cm⁻¹, 3.3 km/s, 6.3 ps, 2.1%; branch 5 at q = (0, 0, 1/5), ×2, 23 cm⁻¹, 3.2 km/s, 3.3 ps, 1.5%; branch 5 at q = (0, 1/5, 1/5), ×4, 26 cm⁻¹, 2.8 km/s, 2.3 ps, 1.2%; branch 3 at q = (0, 0, 2/5), ×2, 21 cm⁻¹, 2.0 km/s, 9.9 ps, 1.0%; branch 3 at q = (0, 1/5, 2/5), ×4, 21 cm⁻¹, 1.5 km/s, 7.3 ps, 0.8%; branch 2 at q = (1/15, 1/5, 0), ×4, 13 cm⁻¹, 1.9 km/s, 3.4 ps, 0.7%; branch 5 at q = (1/15, 1/5, 1/5), ×8, 35 cm⁻¹, 3.0 km/s, 0.62 ps, 0.6%; branch 3 at q = (2/15, 3/5, 0), ×4, 28 cm⁻¹, 1.6 km/s, 4.5 ps, 0.6%. The modes nearest Γ also stand for the longer waves that the mesh misses, so their shares, and those of the lowest frequencies, depend on the mesh. The four-phonon rates are sampled at random, so the lifetime and share of a mode that is scattered mostly that way can be far off.", "It would be 50% higher without four-phonon scattering, the same with one isotope of each element, and 2% lower by relaxation times, which treat every collision as resisting the flow. The rise without four-phonon scattering is more than those collisions' share suggests, partly since it rests on modes with little other scattering, which are sampled coarsely. Tunnelling between modes gives 50% of it, or 0.18 W/(m K), which is left out of the shares of the heat above. In grains of 100 nm, whose walls scatter every phonon, it is 0.36 W/(m K), or 97% as much. That includes 0.18 W/(m K) of tunnelling, which was calculated again with the walls' scattering added to the modes' widths. Of the heat in those grains, tunnelling aside, half is carried below 88 cm⁻¹ and nine tenths below 151, and the lowest three branches carry 11%. With tunnelling, the conductivity within such a grain is 0.49 W/(m K) along a, 0.25 along b and 0.35 along c. Tunnelling isn't calculated again for the mean values without four-phonon scattering and with one isotope of each element, but is held at 0.18 W/(m K).", "By the fitted force constants, the lowest optical mode at Γ is 12 cm⁻¹, moving the atoms mostly along a, with 66% of its kinetic energy on Au and 20% on Se; and the lowest mode of the waves that double the cell, at the zone-boundary point q = (1, 0, 0) ≡ (0, 1, 0), is 8 cm⁻¹, moving the atoms mostly along a, with 96% of its kinetic energy on Au. Under 40 cm⁻¹ the fit can be off by tens of cm⁻¹, and can hide a weak instability. A mode can be low because its atoms are heavy, so these shares needn't show which atom is held most loosely.", "At 300 K its phonons are strongly damped. Heat then also shifts their frequencies, which is left out, and can change the value by a third or more.", "In its harmonic spectrum, by frozen waves, a mode at Γ or on the zone's boundary is too soft, beside the calculation's noise, to be sure of its frequency or that it's real."]}, "run_times": {"this_property": ["Drawing of randomly displaced supercells: 1 s on 4 vCPUs (AMD EPYC).", "r²SCAN+rVV10 single point, 122 runs: from 8 s (36 atoms, 2×2×2 k-mesh) to 1.7 min (60 atoms, 24 k-points) on 16 vCPUs, summing to 45 min.", "r²SCAN DFPT permittivity and Born charges with their ground state (12 atoms, 81 k-points, further k-points of its own for the field's response): 72 s on 16 vCPUs (AMD EPYC).", "phono3py and FourPhonon, phonon Boltzmann transport with three-phonon scattering and randomly sampled four-phonon processes, after a fit of force constants to given forces (12 atoms, 750 three-phonon q-points): 3.5 min on 16 vCPUs (Intel Xeon).", "Together these used 13 vCPU-hours."]}}